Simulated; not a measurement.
{"formula": "V2AlN", "space_group": "P6_3/mmc", "property": "optical response and colour of a metal", "method": {"name": "r²SCAN", "program": "dft", "known_error": "In our tests on 21 metals, its reflectance near 633 nm missed the measured one by 4 percentage points in the median, but by 19 to 28 in copper, TiN and AuAl₂, and in an earlier test by 38 in VN."}, "notes": ["The spectrum is that of independent particles, without local fields or spin–orbit coupling. The free electrons' damping isn't calculated, but taken as 0.1 eV. The transitions between bands are smeared by 0.1 eV, and their lifetimes, which would smooth peaks and dips, are left out.", "A reflectance is a flat surface's at normal incidence, and the colour is that of its mirror reflection in daylight. They and ε are means over polarisations. The film is free-standing and has that mean ε, and the sunlight is AM1.5G. The sphere is far smaller than the wavelength, and a value for a range is a mean over photon energy.", "These are the figures of the magnetic order that is given, and can change much with that order. The plasma energy and colour can be far off if the moments are false. Its magnetic order, with its orbitals, has less symmetry than the structure, and so adds to any difference between polarisations. Domains, or warmth, would average that part out.", "The lowest plasmon is taken as the first energy at which ε₁ rises through zero with an ε₂ under 2, or under 5 if that zero is sharp. The strongest peak of energy loss can lie far higher. Over 8 eV ε₁ often grazes zero, so the plasmon can be many eV wide, and another zero could have counted. Its energy hasn't been tested against measurement."], "caution": "The crystal's structure or ground state is in some doubt; see the notes after the results.", "values": {"unscreened_plasma_energy_of_free_electrons_eV": 2.65, "polarisation_of_plasmon_and_onset": "across c", "lowest_plasmon_eV": 16.11, "interband_onset_eV": null, "reflectance_percent": {"450 nm": 50, "550 nm": 47, "633 nm": 50, "650 nm": 51}, "permittivity_at_633_nm": {"ε1": 4.6, "ε2": 20}, "interband_ε2": {"0.5 eV": 55, "0.75 eV": 41, "1 eV": 25, "1.25 eV": 24, "1.5 eV": 24, "2 eV": 19, "3 eV": 17, "5 eV": 11}, "colour_CIELAB": {"L*": 75, "a*": 2, "b*": -2, "C*": 3}, "sunlight_absorbed_by_an_opaque_piece_percent": 46, "daylight_through_a_10_nm_film_percent": 24, "width_of_hyperbolic_range_eV": null, "absorption_of_a_small_sphere_in_water_um2_per_um3": {"400 to 700 nm": 12, "700 to 1350 nm": 5.2}, "mean_interband_ε2_from_800_to_2500_nm": 33}, "structure": {"cell": {"a": 2.85, "c": 13.263}, "sites": [["V", "4f", "1/3", "2/3", 0.5863], ["Al", "2c", "1/3", "2/3", 0.25], ["N", "2a", 0, 0, 0]], "relaxed_in": "r²SCAN", "starting_structure": "a calculated one, made by putting other elements into a structure from the Materials Project or the Crystallography Open Database and relaxing it with the learned potential PET-OMat"}, "ground_state": {"method": "r²SCAN", "program": "dft", "energy_above_hull_meV_per_atom": 40, "magnetic_order": "antiferromagnetic"}, "notes_on_the_results": {"notes": ["The free electrons' plasma energy is 2.65 eV (3.0 across c and 1.6 along c). The plasmon is given for light polarised across c, where the crystal conducts best. That polarisation's ε₁ first rises through zero at 1.20 eV, but with an ε₂ of 22 that is too damped to count as a plasmon. The lowest zero that is sharp, or has little loss, is the plasmon at 16.11 eV.", "Up to 8 eV, the mean ε₂ of the transitions between bands has a local peak of 13 at 5.3 eV. For light polarised across c, the ε₂ of the transitions between bands is already over 1 at 0.3 eV, the lowest energy that is looked at, so no onset is given. A clear window, in which it stays under 1 just above the plasmon, is looked for only where the plasmon lies under 5 eV.", "At 633 nm, depending on the polarisation, the reflectance runs from 45 to 54%, a contrast of 9 points.", "The absorption of a small sphere of it in water has no strong, clear peak between 0.5 and 5 eV, but rises to 38 μm² per μm³ by 5 eV. The sphere's plasmon needs ε₁ near −3.5 and a small ε₂.", "From 0.3 eV, the lowest energy that is looked at, to 1.44 eV, ε₁ is negative for one polarisation and positive for another, and that is the widest of several such stretches. But to count as hyperbolic it has to be larger in size than ε₂ in both, and no such range is 0.05 eV wide. Within that stretch it comes nearest at 0.80 eV, where ε is −24 + 42i across c and 25 + 20i along c.", "The order of its spins splits polarisations that the structure makes alike, so its contrast between polarisations and any hyperbolic range may owe something to that order, and aren't given as values.", "The remaining notes are on the crystal's structure and ground state.", "DFT often gives a metal weak moments that the real one lacks, so this one's may not be real.", "In its magnetic order, a distortion strains the crystal by up to 0.4%, which is averaged out in the structure that is given."]}, "run_times": {"this_property": ["r²SCAN single point with independent-particle optics (16 atoms, 600 k-points, 171 bands, k·p interpolation between the k-points, spin-polarised): 2.3 min on 16 vCPUs (AMD EPYC)."]}}